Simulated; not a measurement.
{"formula": "LiAgSe", "space_group": "Pmn2_1", "property": "Bader charges", "method": {"name": "r²SCAN, with Bader's analysis of the density", "program": "our DFT code", "known_error": "In our tests on over 100 crystals, our DFT code's and VASP's mean charges of an element differed by 0.01 e in the median, and by about 0.3 e at most, in perchlorates, where our DFT code's match a calculation with all the electrons."}, "notes": ["A Bader charge is not an oxidation state: in a salt it's usually smaller, and in an alloy it also counts how the atoms share the space.", "Our own script averages the atoms' charges, and gives any maximum of the density on a bond between two like atoms of a non-metal or metalloid to those atoms.", "The remaining notes are on the crystal's structure and ground state.", "r²SCAN puts Cu's and Ag's filled d levels too high, so such a compound's gap is typically 0.6 to 1.1 eV too narrow, and can close."], "structure": {"cell": {"a": 4.246, "b": 6.325, "c": 4.491}, "sites": [["Li", "2a", 0, 0.0234, 0], ["Ag", "2a", 0, 0.5473, 0.1559], ["Se", "2a", 0, 0.2141, 0.4989]], "relaxed_in": "r²SCAN", "starting_structure": "a calculated one from the Open Quantum Materials Database"}, "values": {"mean_charges_e": {"Li": 0.88, "Ag": 0.28, "Se": -1.16}, "mean_basin_volumes_Å3": {"Li": 3.7, "Ag": 22.2, "Se": 34.4}}, "ground_state": {"method": "r²SCAN", "program": "our DFT code", "energy_above_hull_meV_per_atom": 21, "magnetic_order": "none"}, "notes_on_the_results": {"notes": ["The remaining notes are on the crystal's structure and ground state.", "The crystal's relaxation began in space group P2_1 with 6 atoms in the primitive cell, and ended within 0.03 Å of the higher symmetry of space group Pmn2_1."]}, "run_times": {"this_property": ["Our DFT code, r²SCAN single point with Bader charges (6 atoms, 300 k-points): 29 s on 4 vCPUs (Intel Xeon)."]}}